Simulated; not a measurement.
{"formula": "MoFe4Ru", "space_group": "F-43m", "property": "relaxed structure and formation energy", "method": {"name": "r²SCAN", "program": "dft", "known_error": "On magnetic metals in our tests, it missed measured formation enthalpies by 0.08 eV per atom and volumes by 2% on average. Its competing phases and elements may have used any of our builds. Put on one zero, their energies agreed within 0.13 meV per atom in nine of ten, but about one magnetic run in fifty ended in another state."}, "notes": ["A learned potential took the relaxation's first steps, and DFT finished it. No distortion of lower symmetry was looked for, except any that an order of spins or orbitals brings, so the crystal may be unstable against one.", "The hull is built from a list of measured and predicted phases of these elements, in the same method. Most of those were relaxed by a learned potential and then loosely by DFT, which in a few left the potential's cell as it was.", "In our tests the cohesive energies of 22 transition metals missed by 0.4 eV per atom on average, and a compound carries its elements' errors in proportion.", "The states at the Fermi level are averaged over about 0.1 eV.", "The formation energy is relative to bcc Mo, ferromagnetic bcc Fe and hcp Ru.", "Our list of phases has no other structure of this formula, so none was compared.", "r²SCAN puts the magnetic metals Cr, Fe and Co too low in energy beside many of their compounds, so one that has been made can seem unstable, most of all where that element is among its competing phases. In our tests, the formation energies of CoSb, Co₂P, Zr₂Co, HfCo₂, FeGe, FeSi and Cr₃Si lay about 0.1 to 0.2 eV per atom above measured ones, but those of Pt's alloys with Cr or Fe (CrPt₃, FePt, FePt₃ and Fe₃Pt) lay about as far below.", "The calculation leaves out spin–orbit coupling, which is strong on Ru, and can change or remove the moments, and with them the order and any gap.", "r²SCAN can give a metal moments that are too large, or that the real one lacks, and can choose the wrong order."], "structure": {"cell": {"a": 6.713}, "sites": [["Mo", "4a", 0, 0, 0], ["Fe", "16e", 0.625, 0.625, 0.625], ["Ru", "4c", 0.25, 0.25, 0.25]], "relaxed_in": "r²SCAN", "before_relaxation": {"source": "a calculated one from the Alexandria database", "space_group": "F-43m", "cell": {"a": 6.627}, "sites": [["Mo", "4a", 0, 0, 0], ["Fe", "16e", 0.6247, 0.6247, 0.6247], ["Ru", "4c", 0.25, 0.25, 0.25]]}}, "values": {"formation_energy_eV_per_atom": 0.139, "energy_above_hull_meV_per_atom": 150, "cohesive_energy_eV_per_atom": 4.96, "band_gap_eV": 0.0, "states_at_fermi_level_per_eV_per_atom": 1.11, "unenhanced_sommerfeld_coefficient_mJ_per_K2_per_mol_of_atoms": 2.62, "density_g_per_cm3": 9.23, "volume_Å3_per_atom": 12.61, "magnetic_order": "ferrimagnetic", "kind_of_order_is_decided_in_this_method": true, "net_moment_μB_per_formula_unit": 10.0, "dimensions_of_bonding": 3, "is_polar": false, "nearest_neighbours_Å": {"Fe–Fe": 2.37, "Fe–Ru": 2.78, "Mo–Fe": 2.78}, "neighbours": {"Mo": "12 Fe at 2.78 Å and 4 Ru at 2.91 Å", "Fe": "6 Fe at 2.37 Å, 3 Ru at 2.78 Å and 3 Mo at 2.78 Å [icosahedron]", "Ru": "12 Fe at 2.78 Å and 4 Mo at 2.91 Å"}, "lowest_mixture_of_other_formulas": [{"formula": "Fe", "share_of_atoms": 0.667}, {"formula": "MoRu3", "space_group": "P6_3/mmc", "share_of_atoms": 0.222, "formation_energy_eV_per_atom": -0.05, "structure_is_from": "the Materials Project"}, {"formula": "Mo", "share_of_atoms": 0.111}], "energy_above_that_mixture_meV_per_atom": 150}, "run_times": {"relaxation_and_ground_state": ["The learned potential PET-OMat, first guess at the structure, which DFT may not use (6 atoms): 8 s on 4 vCPUs (Intel Xeon).", "r²SCAN single point (6 atoms, 5×5×5 k-mesh, spin-polarised): 11 s on 4 vCPUs (AMD EPYC).", "r²SCAN relaxation (6 atoms, 8×8×8 k-mesh, spin-polarised, 7 steps): 18 s on 4 vCPUs (AMD EPYC).", "r²SCAN relaxation, 3 runs (spin-polarised): from 16 s (6 atoms, 8×8×8 k-mesh, 6 steps) to 27 s (12 atoms, 256 k-points, 7 steps) on 16 vCPUs (AMD EPYC), summing to 63 s.", "r²SCAN single point, 9 runs: from 6 s (6 atoms, 9×9×9 k-mesh, light settings) to 43 s (12 atoms, 432 k-points, spin-polarised, light settings) on 4 vCPUs (AMD EPYC), summing to 2.7 min.", "r²SCAN single point, 4 runs (12 atoms, spin-polarised): from 13 s (432 k-points, light settings) to 21 s (784 k-points) on 16 vCPUs (AMD EPYC), summing to 65 s.", "r²SCAN single point with band energies (6 atoms, 11×11×11 k-mesh, bands at 108 k-points, spin-polarised): 24 s on 4 vCPUs (AMD EPYC).", "Together these used 49 vCPU-minutes."]}}